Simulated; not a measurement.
{"formula": "BiSc8S4", "space_group": "I4/m", "property": "electric field gradients and quadrupole couplings", "method": {"name": "r²SCAN", "program": "dft", "known_error": "In our tests on 74 crystals, 83 quadrupole couplings of various elements lay typically 10% from the measured ones, and within 25% four times in five, though small ones can be far off."}, "notes": ["The gradients are for atoms at rest. Vzz is the tensor's principal value of largest size. A coupling is the size of eQVzz/h, for the isotope's tabulated quadrupole moment Q (Stone, IAEA, INDC(NDS)-0833, 2021, and for Bi arXiv:2503.19488). A site's number counts its element's sites in the structure's order. The gradients are calculated with harder PAW data than usual, which can change the gradients at elements other than Bi by about a tenth.", "Spin–orbit coupling is left out, which can move the gradients at and beside Bi. In our tests it moved some heavy elements' by next to nothing, and Bi's in Bi₂Se₃ by over half."], "caution": "Some of these results are doubtful; see the notes after them.", "values": {"sites": {"Bi": {"Vzz_1e21_V_per_m2": -31.0, "asymmetry": 0.0, "Vzz_axis": "along c", "isotope": "209Bi", "quadrupole_coupling_size_MHz": 316, "highest_NQR_line_MHz": 52.7}, "Sc1": {"Vzz_1e21_V_per_m2": 2.92, "asymmetry": 0.65, "isotope": "45Sc", "quadrupole_coupling_size_MHz": 15.5, "highest_NQR_line_MHz": 3.18}, "Sc2": {"Vzz_1e21_V_per_m2": -0.93, "asymmetry": 0.3, "isotope": "45Sc", "quadrupole_coupling_size_MHz": 4.97, "highest_NQR_line_MHz": 1.05}, "S": {"Vzz_1e21_V_per_m2": 1.01, "asymmetry": 0.27, "isotope": "33S", "quadrupole_coupling_size_MHz": 1.69, "highest_NQR_line_MHz": 0.858}}}, "structure": {"cell": {"a": 12.081, "c": 3.717}, "sites": [["Bi", "2a", 0, 0, 0], ["Sc", "8h", 0.0493, 0.3497, 0], ["Sc", "8h", 0.3337, 0.3694, 0], ["S", "8h", 0.1535, 0.6907, 0]], "relaxed_in": "r²SCAN", "starting_structure": "a calculated one from the Alexandria database"}, "ground_state": {"method": "r²SCAN", "program": "dft", "energy_above_hull_meV_per_atom": 117, "magnetic_order": "none"}, "notes_on_the_results": {"notes": ["By Löwdin's projections, Bi's p orbital along the axis of Vzz holds 1.34 electrons, and the two across it 1.32 each on average. These counts move charge from anions to cations, so they compare only between sites with like neighbours, and to about 0.03 electron. In our tests an imbalance of under 0.2 electron followed the gradient poorly.", "At Sc1, Sc2 and S, a coarser mesh of k-points may change the gradient by up to a quarter, or by 0.04 × 10²¹ V/m² where it is small.", "The remaining notes are on the crystal's structure and ground state.", "The crystal's relaxation began in space group C2/m with 13 atoms in the primitive cell, and ended within 0.03 Å of the higher symmetry of space group I4/m."]}, "run_times": {"this_property": ["r²SCAN single point with electric field gradients, 2 runs (13 atoms, 800 eV cutoff): 25 s (320 k-points) and 56 s (768 k-points) on 16 vCPUs (AMD EPYC).", "r²SCAN single point (13 atoms, 320 k-points): 15 s on 16 vCPUs (AMD EPYC).", "Together these used 26 vCPU-minutes."]}}